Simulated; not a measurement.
{"formula": "C11H13NO3S", "space_group": "P-1", "property": "band gap", "method": {"name": "HSE06, without phonons or spin–orbit coupling, but for the values that name the coupling", "program": "dft", "known_error": "In our tests on crystals of molecules or rare-gas atoms, HSE06's gap was 2 to 4.6 eV narrower than our G₀W₀'s and 3.8 narrower than one measured band gap, though 0.3 above one edge of absorption."}, "notes": ["HSE06's band edges were sought on its k-mesh, at points where the ground state's bands lie at or near their edges, and where its own levels pointed to a narrower gap. So a place that symmetry doesn't fix is usually taken from those bands, and is only rough.", "Coordinates of k are in the reciprocal axes of the conventional cell."], "structure": {"cell": {"a": 6.579, "b": 7.368, "c": 11.702, "alpha": 85.15, "beta": 80.24, "gamma": 76.38}, "sites": [["C", "2i", 0.008, 0.4724, 0.3312], ["C", "2i", 0.0946, 0.5866, 0.8474], ["C", "2i", 0.091, 0.0441, 0.7661], ["C", "2i", 0.1023, 0.2946, 0.123], ["C", "2i", 0.1416, 0.4966, 0.743], ["C", "2i", 0.188, 0.794, 0.0995], ["C", "2i", 0.2039, 0.3491, 0.3033], ["C", "2i", 0.2511, 0.2607, 0.1984], ["C", "2i", 0.303, 0.8708, 0.596], ["C", "2i", 0.3542, 0.3137, 0.3898], ["C", "2i", 0.4218, 0.7152, 0.0941], ["H", "2i", 0.0271, 0.4547, 0.5886], ["H", "2i", 0.0029, 0.0275, 0.6081], ["H", "2i", 0.103, 0.6871, 0.0898], ["H", "2i", 0.1406, 0.2263, 0.0409], ["H", "2i", 0.1531, 0.9071, 0.0343], ["H", "2i", 0.2106, 0.5627, 0.9058], ["H", "2i", 0.2933, 0.4008, 0.7197], ["H", "2i", 0.2926, 0.2407, 0.4687], ["H", "2i", 0.4032, 0.165, 0.1766], ["H", "2i", 0.3851, 0.4435, 0.4148], ["H", "2i", 0.4507, 0.5996, 0.1583], ["H", "2i", 0.4882, 0.6629, 0.0081], ["H", "2i", 0.5035, 0.8213, 0.1102], ["O", "2i", 0.112, 0.8668, 0.2138], ["O", "2i", 0.2167, 0.0222, 0.833], ["O", "2i", 0.4497, 0.8031, 0.6611], ["N", "2i", 0.1286, 0.9846, 0.6527], ["S", "2i", 0.3171, 0.8272, 0.4569]], "relaxed_in": "r²SCAN+rVV10", "starting_structure": "a measured one from the Crystallography Open Database"}, "values": {"band_gap_eV": 4.59, "gap_type": "indirect", "valence_top_at": "Γ", "conduction_bottom_at": "near k = (0.15, 0.34, −0.23)", "least_direct_gap_eV": 4.62, "least_direct_gap_at": "Γ", "band_gap_with_spin_orbit_eV": 4.59}, "ground_state": {"method": "r²SCAN+rVV10", "program": "dft", "energy_above_hull_meV_per_atom": 185, "band_gap_eV": 3.7, "magnetic_order": "none"}, "notes_on_the_results": {"notes": ["Spin–orbit coupling doesn't change the gap in r²SCAN on this structure, and so is taken not to change HSE06's.", "The remaining notes are on the crystal's structure and ground state.", "Its volume ends 13% smaller and its cell's b ends 7% shorter than in the measured structure from which it began. The calculation leaves out thermal and zero-point expansion."]}, "run_times": {"this_property": ["HSE06 single point with band energies (58 atoms, 12 k-points, bands at 7 k-points): 51 s on 16 vCPUs (Intel Xeon).", "r²SCAN single point, 2 runs (58 atoms): 13 s (18 k-points) and 26 s (80 k-points) on 16 vCPUs (Intel Xeon).", "r²SCAN single point with band energies, 2 runs (58 atoms, 18 k-points): 17 s (bands at 22 k-points) and 34 s (bands at 104 k-points) on 16 vCPUs (Intel Xeon).", "r²SCAN+SOC single point with band energies (58 atoms, 18 k-points, with a search for the band edges over many further k-points): 23 s on 16 vCPUs (Intel Xeon).", "Together these used 44 vCPU-minutes.", "Of these, the runs added for a study of the band edges with spin–orbit coupling (methods run: r²SCAN, r²SCAN+SOC) used 30 vCPU-minutes.", "A calculation may also rest on runs that weren't added for it."]}}